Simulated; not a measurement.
{"formula": "BaScBi3", "space_group": "Pbcm", "property": "electric field gradients and quadrupole couplings", "method": {"name": "r²SCAN+rVV10", "program": "dft", "known_error": "In our tests on 74 crystals, 83 quadrupole couplings of various elements lay typically 10% from the measured ones, and within 25% four times in five, though small ones can be far off."}, "notes": ["The gradients are for atoms at rest. Vzz is the tensor's principal value of largest size. A coupling is the size of eQVzz/h, for the isotope's tabulated quadrupole moment Q (Stone, IAEA, INDC(NDS)-0833, 2021, and for Bi arXiv:2503.19488). A site's number counts its element's sites in the structure's order. The gradients are calculated with harder PAW data than usual, which can change the gradients at elements other than Bi by about a tenth.", "Spin–orbit coupling is left out, which can move the gradients at and beside Bi. In our tests it moved some heavy elements' by next to nothing, and Bi's in Bi₂Se₃ by over half."], "caution": "Some of these results are doubtful; see the notes after them.", "values": {"sites": {"Ba": {"Vzz_1e21_V_per_m2": -2.96, "asymmetry": 0.09, "isotope": "137Ba", "quadrupole_coupling_size_MHz": 16.9, "highest_NQR_line_MHz": 8.46}, "Sc": {"Vzz_1e21_V_per_m2": -1.57, "asymmetry": 0.98, "isotope": "45Sc", "quadrupole_coupling_size_MHz": 8.37, "highest_NQR_line_MHz": 1.61}, "Bi1": {"Vzz_1e21_V_per_m2": -109, "asymmetry": 0.05, "Vzz_axis": "along a", "isotope": "209Bi", "quadrupole_coupling_size_MHz": 1111, "highest_NQR_line_MHz": 185}, "Bi2": {"Vzz_1e21_V_per_m2": 84.4, "asymmetry": 0.14, "Vzz_axis": "towards a neighbouring Bi", "isotope": "209Bi", "quadrupole_coupling_size_MHz": 861, "highest_NQR_line_MHz": 143}, "Bi3": {"Vzz_1e21_V_per_m2": 82.0, "asymmetry": 0.07, "Vzz_axis": "towards a neighbouring Bi", "isotope": "209Bi", "quadrupole_coupling_size_MHz": 836, "highest_NQR_line_MHz": 139}}}, "structure": {"cell": {"a": 15.179, "b": 6.386, "c": 6.937}, "sites": [["Ba", "4d", 0.1879, 0.0061, 0.25], ["Sc", "4c", 0.5865, 0.25, 0], ["Bi", "4c", 0.9964, 0.25, 0], ["Bi", "4d", 0.2913, 0.4967, 0.25], ["Bi", "4d", 0.4317, 0.1364, 0.25]], "relaxed_in": "r²SCAN+rVV10", "starting_structure": "a calculated one from the Alexandria database"}, "ground_state": {"method": "r²SCAN+rVV10", "program": "dft", "energy_above_hull_meV_per_atom": 93, "magnetic_order": "none"}, "notes_on_the_results": {"notes": ["By Löwdin's projections, Bi1's p orbital along the axis of Vzz holds 1.43 electrons, and the two across it 0.96 each on average; Bi2's p orbital along the axis of Vzz holds 0.99 electrons, and the two across it 1.38 each on average; Bi3's p orbital along the axis of Vzz holds 0.96 electrons, and the two across it 1.32 each on average. These counts move charge from anions to cations, so they compare only between sites with like neighbours, and to about 0.03 electron. In our tests such counts followed large changes of a gradient, but not always those of about 10%.", "At Ba and Sc, a coarser mesh of k-points may change the gradient by up to a quarter, or by 0.04 × 10²¹ V/m² where it is small.", "Where the asymmetry is near 1, Vzz's sign and axis say little."]}, "run_times": {"this_property": ["r²SCAN+rVV10 single point with electric field gradients, 2 runs (20 atoms, 800 eV cutoff): 2.0 min (144 k-points) and 4.2 min (294 k-points) on 16 vCPUs (Intel Xeon).", "r²SCAN+rVV10 single point (20 atoms, 144 k-points): 70 s on 16 vCPUs (Intel Xeon).", "Together these used 2.0 vCPU-hours."]}}